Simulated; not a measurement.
{"formula": "Tb2Ni5C3", "space_group": "P4/mbm", "property": "electric field gradients and quadrupole couplings", "method": {"name": "r²SCAN", "program": "our DFT code", "known_error": "In our tests on 74 crystals, 83 quadrupole couplings of various elements lay typically 10% from the measured ones, and within 25% four times in five, though small ones can be far off."}, "notes": ["The gradients are for atoms at rest. Vzz is the tensor's principal value of largest size. A coupling is the size of eQVzz/h, for the isotope's tabulated quadrupole moment Q (Stone, IAEA, INDC(NDS)-0833, 2021). A site's number counts its element's sites in the structure's order.", "In our tests on five metals of lanthanides with 4f in the core, each relaxed in both codes, our DFT code's and VASP's gradients at atoms other than the lanthanide and Pt differed by up to a quarter, and small ones and their asymmetries by more.", "Any hyperfine field from the 4f moments of Tb is left out.", "The remaining notes are on the crystal's structure and ground state.", "Tb is calculated as trivalent, with its 4f electrons held in the core, so their moment and levels are left out. Its PAW file is pslibrary's, regenerated with an added f projector that was set by agreement with VASP."], "caution": "Some of these results are doubtful; see the notes after them.", "values": {"sites": {"Tb": {"Vzz_1e21_V_per_m2": null}, "Ni1": {"Vzz_1e21_V_per_m2": -1.98, "asymmetry": 0.0, "Vzz_axis": "along c (towards a neighbouring C)", "isotope": "61Ni", "quadrupole_coupling_size_MHz": 7.74, "highest_NQR_line_MHz": 3.87}, "Ni2": {"Vzz_1e21_V_per_m2": 3.31, "asymmetry": 0.2, "Vzz_axis": "at right angles to c", "isotope": "61Ni", "quadrupole_coupling_size_MHz": 13.0, "highest_NQR_line_MHz": 6.53}, "C1": {"Vzz_1e21_V_per_m2": -0.18, "asymmetry": 0.0}, "C2": {"Vzz_1e21_V_per_m2": -2.42, "asymmetry": 0.69}}}, "structure": {"cell": {"a": 8.16, "c": 3.821}, "sites": [["Tb", "4g", 0.1574, 0.6574, 0], ["Ni", "2a", 0, 0, 0], ["Ni", "8j", 0.078, 0.212, 0.5], ["C", "2b", 0, 0, 0.5], ["C", "4h", 0.4409, 0.9409, 0.5]], "relaxed_in": "r²SCAN", "starting_structure": "a calculated one from the Open Quantum Materials Database"}, "ground_state": {"method": "r²SCAN", "program": "our DFT code", "energy_above_hull_meV_per_atom": 0, "magnetic_order_without_4f_moments": "none"}, "notes_on_the_results": {"notes": ["In 10²¹ V/m², Vzz comes out as +10.1 (asymmetry 0.37) at Tb. That isn't given as a value, since the 4f electrons are frozen as a round shell, which leaves out their own gradient.", "By Löwdin's projections, Ni1's d orbitals hold 8.81 electrons, and dxy + dx²−y² − (dxz + dyz)/2 − dz² is +0.33, with z along the axis of Vzz; Ni2's d orbitals hold 8.78 electrons, and dxy + dx²−y² − (dxz + dyz)/2 − dz² is −0.06, with z along the axis of Vzz. These counts move charge from anions to cations, so they compare only between sites with like neighbours, and to about 0.03 electron. A positive imbalance makes Vzz more positive, but uneven p orbitals, which aren't counted, often outweigh it.", "The gradient at Ni1 and Ni2 is less sure than the known error says. In our repeats of gradients over 0.3 × 10²¹ V/m² that passed our other checks, our DFT code's and VASP's sizes differed by over a quarter at 17 of 48 sites of Ni and 12 of 44 of Ir, against 4% of all others.", "At C1 and C2, a coarser mesh of k-points may change the gradient by up to a quarter, or by 0.04 × 10²¹ V/m² where it is small."]}, "run_times": {"this_property": ["Our DFT code, r²SCAN single point with electric field gradients, 2 runs (20 atoms): 16 s (350 k-points) and 31 s (704 k-points) on 16 vCPUs (AMD EPYC).", "Our DFT code, r²SCAN single point (20 atoms, 350 k-points): 19 s on 16 vCPUs (AMD EPYC).", "Together these used 18 vCPU-minutes."]}}